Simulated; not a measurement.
{"formula": "YZnGa2", "space_group": "Cmcm", "property": "relaxed structure and formation energy", "method": {"name": "r²SCAN", "program": "dft", "known_error": "On alloys and other crystals with few anions or none in our tests, it missed measured formation enthalpies by 0.05 eV per atom and volumes by 1.5% on average. Its competing phases and elements may have used any of our builds. Put on one zero, their energies agreed within 0.13 meV per atom in nine of ten, but about one magnetic run in fifty ended in another state."}, "notes": ["A learned potential took the relaxation's first steps, and DFT finished it. No distortion of lower symmetry was looked for, except any that an order of spins or orbitals brings, so the crystal may be unstable against one.", "The hull is built from a list of measured and predicted phases of these elements, in the same method. Most of those were relaxed by a learned potential and then loosely by DFT, which in a few left the potential's cell as it was.", "In our tests the cohesive energies of 22 transition metals missed by 0.4 eV per atom on average, and a compound carries its elements' errors in proportion.", "The states at the Fermi level are averaged over about 0.1 eV.", "The formation energy is relative to hcp Y (ferromagnetic in r²SCAN, unlike the real metal; the moments lower that metal by about 40 meV per Y atom), hcp Zn and α-Ga.", "Our list of phases has no other structure of this formula, so none was compared."], "values": {"formation_energy_eV_per_atom": -0.521, "energy_above_hull_meV_per_atom": 97, "cohesive_energy_eV_per_atom": 3.34, "band_gap_eV": 0.0, "states_at_fermi_level_per_eV_per_atom": 0.35, "unenhanced_sommerfeld_coefficient_mJ_per_K2_per_mol_of_atoms": 0.82, "density_g_per_cm3": 6.5, "volume_Å3_per_atom": 18.75, "magnetic_order": "none", "dimensions_of_bonding": 3, "is_polar": false, "nearest_neighbours_Å": {"Ga–Ga": 2.58, "Zn–Ga": 2.65, "Y–Ga": 2.96}, "neighbours": {"Y": "10 Ga (4 at 2.96, 4 at 3.30 and 2 at 3.38 Å) and 3 Zn (1 at 3.05 and 2 at 3.10 Å)", "Zn": "6 Ga (4 at 2.65 and 2 at 2.79 Å) and 3 Y (1 at 3.05 and 2 at 3.10 Å)", "Ga": "2 Ga at 2.58 and 2.59 Å, 3 Zn (2 at 2.65 and 1 at 2.79 Å) and 5 Y (2 at 2.96, 2 at 3.30 and 1 at 3.38 Å)"}, "shortest_distances_of_other_pairs_Å": {"Y–Y": 3.8}, "lowest_mixture_of_other_formulas": [{"formula": "YZn2Ga2", "space_group": "I4/mmm", "share_of_atoms": 0.625, "formation_energy_eV_per_atom": -0.524, "structure_is_by_analogy": true}, {"formula": "YGa2", "space_group": "P6/mmm", "share_of_atoms": 0.375, "formation_energy_eV_per_atom": -0.773, "structure_is_from": "the Materials Project"}], "energy_above_that_mixture_meV_per_atom": 97}, "structure": {"cell": {"a": 4.271, "b": 10.578, "c": 6.64}, "sites": [["Y", "4c", 0, 0.0871, 0.25], ["Zn", "4c", 0, 0.799, 0.25], ["Ga", "8f", 0, 0.3826, 0.0556]], "relaxed_in": "r²SCAN", "before_relaxation": {"source": "a calculated one from the Alexandria database", "space_group": "Cmcm", "cell": {"a": 4.326, "b": 10.661, "c": 6.672}, "sites": [["Y", "4c", 0, 0.087, 0.25], ["Zn", "4c", 0, 0.8, 0.25], ["Ga", "8f", 0, 0.3813, 0.0533]]}}, "notes_on_the_results": {"notes": ["No lower state came from starting with parallel or opposed spins."]}, "run_times": {"relaxation_and_ground_state": ["The learned potential PET-MAD, first guess at the structure, which DFT may not use (8 atoms): 12 s on 4 vCPUs (AMD EPYC).", "r²SCAN single point, 8 runs (8 atoms): from 5 s (240 k-points, light settings) to 15 s (240 k-points, spin-polarised, light settings) on 4 vCPUs, summing to 87 s.", "r²SCAN single point, 4 runs (16 atoms, spin-polarised, light settings): from 7 s to 12 s (both of those: 160 k-points) on 16 vCPUs (AMD EPYC), summing to 35 s.", "r²SCAN relaxation, 2 runs (8 atoms): 6 s (240 k-points, 4 steps) and 10 s (600 k-points, 5 steps) on 16 vCPUs (AMD EPYC).", "r²SCAN single point with band energies (8 atoms, 300 k-points, bands at 262 k-points): 7 s on 16 vCPUs (AMD EPYC).", "Together these used 22 vCPU-minutes."]}}